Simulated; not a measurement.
{"formula": "MgMnGa4Se8", "space_group": "P-4", "property": "effective masses", "method": {"name": "r²SCAN+rVV10 without spin–orbit coupling or phonons, as the bare bands' conductivity masses, averaged over each edge's carriers at 300 K", "program": "The DFT code and BoltzTraP2 26.3.1", "known_error": "We have no test on magnets, whose masses depend strongly on the functional."}, "notes": ["A carrier's mass is the harmonic mean over directions.", "The distance to the next band is the least at one k-point, among the states within 0.1 eV of the edge.", "The masses are averaged over magnetic domains.", "The moments are held in their order, which a real crystal may have lost at 300 K. Another order, even of nearly the same energy, can halve or double a heavy mass.", "The remaining notes are on the crystal's structure and ground state.", "Without a U, the gap in r²SCAN+rVV10 of a compound with moments on an open d shell can be several times too narrow.", "r²SCAN+rVV10 can choose the wrong magnetic order, or give one to a crystal that really has none."], "values": {"electron_mass_mₑ": 0.43, "electron_masses_by_direction_mₑ": {"in the ab plane": 0.4, "along c": 0.51}, "electron_density_of_states_mass_mₑ": 0.36, "effective_density_of_conduction_states_at_300_K_per_cm3": 5.4e+18, "distance_to_the_next_conduction_band_of_its_spin_eV": 0.17, "hole_mass_mₑ": 2.8, "hole_masses_by_direction_mₑ": {"in the ab plane": 2.5, "along c": 3.7}, "hole_density_of_states_mass_mₑ": 4.7, "effective_density_of_valence_states_at_300_K_per_cm3": 2.6e+20, "distance_to_the_next_valence_band_of_its_spin_eV": 0.02}, "structure": {"cell": {"a": 5.685, "c": 10.767}, "sites": [["Mg", "1a", 0, 0, 0], ["Mn", "1d", 0.5, 0.5, 0.5], ["Ga", "1b", 0, 0, 0.5], ["Ga", "1c", 0.5, 0.5, 0], ["Ga", "2g", 0, 0.5, 0.2508], ["Se", "4h", 0.2327, 0.2484, 0.634], ["Se", "4h", 0.2537, 0.73, 0.8636]], "relaxed_in": "r²SCAN+rVV10", "starting_structure": "a calculated one, made by putting other elements into a structure from the Materials Project or the Crystallography Open Database and relaxing it with the learned potential PET-OMat"}, "ground_state": {"method": "r²SCAN+rVV10", "program": "dft", "energy_above_hull_meV_per_atom": 0, "magnetic_order": "antiferromagnetic"}, "notes_on_the_results": {"notes": ["The magnetic cell is twice as large as the crystal's primitive cell. That folds the bands, so the next band can be the same one, brought from another wavevector."]}, "run_times": {"this_property": ["r²SCAN+rVV10 single point with band energies, 7 runs (28 atoms, 64 k-points, spin-polarised): from 46 s (bands at 1 k-point) to 8.9 min (bands at 320 k-points) on 16 vCPUs (AMD EPYC), summing to 34 min.", "BoltzTraP2, band interpolation and Boltzmann transport (28 atoms, 14 bands, 562 irreducible k-points): 12 s on 4 vCPUs (AMD EPYC).", "Together these used 9.0 vCPU-hours."]}}